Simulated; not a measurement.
{"formula": "CaTiSeO6", "space_group": "P-31c", "property": "elastic stiffness", "method": {"name": "r²SCAN, from the stresses under strains of about 1% with the atoms relaxed, at 0 K", "program": "dft", "known_error": "In our tests of r²SCAN on semiconductors and insulators without moments, the bulk modulus was typically 6% from the measured one (167 crystals), and the shear modulus 4%, mostly too high (57)."}, "notes": ["The constants are the independent ones, in Voigt's notation, with x along a and y in the plane of a and b.", "The first three moduli are a polycrystal's, as Hill's means of Reuss's and Voigt's bounds, and they give the sound speeds and the Debye temperature. The hydrostatic bulk modulus is a single crystal's, in the limit of zero pressure. The minimum conductivity is Cahill's estimate of what vibrations alone would carry in the same solid fully disordered, at high temperature, and isn't the crystal's.", "An elastically stable crystal can still have unstable vibrations.", "The remaining notes are on the crystal's structure and ground state.", "The gap in r²SCAN is typically 20 to 30% too narrow, by our tests."], "values": {"bulk_modulus_GPa": 119, "shear_modulus_GPa": 57.6, "young_modulus_GPa": 149, "poisson_ratio": 0.29, "elastically_stable": true, "elastic_constants_GPa": {"C11": 272, "C12": 131, "C13": 60.2, "C33": 132, "C44": 49.2, "C15": 19.3}, "density_g_per_cm3": 4.05, "hydrostatic_bulk_modulus_GPa": 108, "bulk_modulus_bounds_GPa": [108, 131], "shear_modulus_bounds_GPa": [53.0, 62.2], "universal_anisotropy_index": 1.1, "bulk_over_shear_modulus": 2.07, "young_moduli_along_x_y_z_GPa": [185, 185, 114], "linear_compressibilities_along_x_y_z_per_TPa": [1.57, 1.57, 6.13], "longitudinal_sound_speed_km_per_s": 6.96, "transverse_sound_speed_km_per_s": 3.77, "mean_sound_speed_km_per_s": 4.21, "debye_temperature_K": 548, "minimum_lattice_thermal_conductivity_W_per_m_K": 1.5}, "structure": {"cell": {"a": 5, "c": 9.957}, "sites": [["Ca", "2b", 0, 0, 0], ["Ti", "2c", "1/3", "2/3", 0.25], ["Se", "2d", "2/3", "1/3", 0.25], ["O", "12i", 0.0238, 0.388, 0.6469]], "relaxed_in": "r²SCAN", "starting_structure": "a calculated one from the Alexandria database"}, "ground_state": {"method": "r²SCAN", "program": "dft", "energy_above_hull_meV_per_atom": 113, "magnetic_order": "none"}, "run_times": {"this_property": ["r²SCAN relaxation in a fixed cell for the elastic constants, 5 runs (18 atoms, 108 k-points): from 7 s (1 step) to 19 s (6 steps) on 16 vCPUs, summing to 64 s."]}}